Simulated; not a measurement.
{"formula": "Nd3OsO7", "space_group": "Cmcm", "property": "band gap and magnetic moments under pressure", "method": {"name": "r²SCAN, from cells of slightly less and more volume with the shape and atoms relaxed, at 0 K", "program": "our DFT code", "known_error": "In our tests of r²SCAN on nine mostly stiff crystals without moments, the gap's dE/d ln V was on average 1.0 eV from the measured one and its dE/dP 7 meV per GPa, though a soft crystal's error per GPa can be many times that, and those tests say nothing of a magnet's slopes; none of those tests used our PAW files with 4f in the core."}, "notes": ["With 4f held in the core, the band edges are those of the other electrons, and the real crystal may have a 4f level between them.", "The slopes leave out spin–orbit coupling, which can change them.", "The remaining notes are on the crystal's structure and ground state.", "Nd is calculated as trivalent, with its 4f electrons held in the core, so their moment and levels are left out. Its PAW file is pslibrary's, regenerated with an added f projector that was set by agreement with VASP.", "With spin–orbit coupling a gap in r²SCAN is usually too narrow, so it needn't be nearer the real one than the gap without.", "The ground state's values with spin–orbit coupling are our DFT code's without it, plus the changes that VASP finds in r²SCAN, since our DFT code can't add it with our PAW files that hold 4f electrons in the core.", "The magnetic orders were compared without spin–orbit coupling, which is strong on Os, and can change which is lowest.", "r²SCAN can choose the wrong magnetic order, or give one to a crystal that really has none."], "caution": "The crystal's structure or ground state is in some doubt; see the notes after the results.", "values": {"gap_slope_with_pressure_meV_per_GPa": -13.7, "gap_slope_with_log_volume_eV": 1.84, "least_direct_gap_slope_with_log_volume_eV": 1.67, "log_moment_slope_with_log_volume": 0.0, "hydrostatic_bulk_modulus_GPa": 134}, "structure": {"cell": {"a": 10.956, "b": 7.461, "c": 7.547}, "sites": [["Nd", "4a", 0, 0, 0], ["Nd", "8g", 0.2238, 0.3049, 0.25], ["Os", "4b", 0, 0.5, 0], ["O", "4c", 0, 0.426, 0.25], ["O", "8g", 0.1315, 0.0271, 0.25], ["O", "16h", 0.1248, 0.314, 0.5376]], "relaxed_in": "r²SCAN", "starting_structure": "a calculated one from the Materials Project"}, "ground_state": {"method": "r²SCAN", "program": "our DFT code", "energy_above_hull_meV_per_atom": 0, "band_gap_eV": 1.25, "band_gap_with_spin_orbit_eV": 0.92, "magnetic_order_without_4f_moments": "antiferromagnetic"}, "notes_on_the_results": {"notes": ["With 2% less and more volume (steps of 0.02 in ln V), and the shape and atoms relaxed, in the same magnetic order, the pressure changes by +2.75 and −2.60 GPa, which is a bulk modulus of 134 GPa. Each 1% of volume changes a by 0.12%, b by 0.57% and c by 0.31%.", "The r²SCAN gap changes by −36 meV when squeezed and by +37 meV when stretched, so dE/d ln V is 1.84 eV and dE/dP is −13.7 meV per GPa.", "The least direct gap changes by −33 meV when squeezed and by +34 meV when stretched, so its dE/d ln V is 1.67 eV and its dE/dP is −12.5 meV per GPa.", "The integral of the spin density's size, which is 0.25 μB per atom, changes by −0.03% when squeezed and by −0.02% when stretched, so d ln m/d ln V is 0.00.", "The remaining notes are on the crystal's structure and ground state.", "The ground state's band edges weren't searched for again with spin–orbit coupling, so its gap with that may be too wide.", "Without a U, the gap in r²SCAN of a compound with moments on an open d shell can be several times too narrow."]}, "run_times": {"this_property": ["Our DFT code, r²SCAN relaxation in a fixed cell, 7 runs (44 atoms, 75 k-points, spin-polarised): from 64 s (2 steps) to 2.5 min (5 steps) on 16 vCPUs, summing to 13 min.", "Our DFT code, r²SCAN single point with band energies, 3 runs (44 atoms, 75 k-points, bands at 40 k-points, spin-polarised): 51 to 77 s each on 16 vCPUs (AMD EPYC), summing to 3.3 min.", "Together these used 4.5 vCPU-hours."]}}